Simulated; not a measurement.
{"formula": "AgCd2AlTe4", "space_group": "I-42m", "property": "lattice thermal conductivity", "of": {"temperature_K": 300}, "method": {"name": "the phonons' Boltzmann equation with three-phonon, four-phonon and isotope scattering, and wave-like tunnelling between branches, on forces from r²SCAN+rVV10", "program": "The DFT code, phono3py 4.13 and FourPhonon 1.3, with our own scripts for the force constants", "known_error": "In our test of r²SCAN near 300 K on 44 crystals that are bonded in three dimensions, it lay typically 13% above single crystals' measured values and 50% above polycrystals', and one in ten was off by a factor of 2."}, "notes": ["The crystal is taken as perfectly ordered, and any mixing of its elements on one kind of site, as in a solid solution, would usually lower the conductivity, and greatly if their masses differ widely.", "The conductivity is a mean over directions, for the perfect lattice as it is at 0 K, whether or not that survives to this temperature.", "The force constants were fitted to the forces in 140 randomly displaced supercells, with Born charges found by perturbation theory with r²SCAN.", "The strongest bonds set the cubic forces' share, which says little of a loosely held atom.", "The carriers' medians are weighted by the heat that each mode carries, and that of the free path needn't be the product of the other two. These medians follow whichever modes still carry the heat, so more scattering can raise them.", "Branches are counted from the lowest at each wavevector.", "The phonons' mesh has 1,210 wavevectors, and a listed mode's share of the heat is that of all its equivalent wavevectors together. The modes nearest Γ also stand for the longer waves that the mesh misses, so their shares, and those of the lowest frequencies, depend on the mesh. The four-phonon rates are sampled at random, so the lifetime and share of a mode that is scattered mostly that way can be far off.", "Tunnelling between branches is in the conductivity, and is left out of the shares of the heat and of the medians.", "The grains' walls are taken to scatter every phonon. The values by axis within one grain have the bulk crystal's tunnelling.", "Wavevectors q are in the reciprocal axes of the conventional cell.", "The values leave out spin–orbit coupling.", "The remaining notes are on the crystal's structure and ground state.", "r²SCAN+rVV10 puts Cu's and Ag's filled d levels too high, so such a compound's gap is typically 0.6 to 1.1 eV too narrow, and can close.", "With spin–orbit coupling a gap in r²SCAN+rVV10 is usually too narrow, so it needn't be nearer the real one than the gap without."], "values": {"conductivity_W_per_m_K": 2.1, "conductivity_by_axis_W_per_m_K": {"a": 2.1, "b": 2.1, "c": 2.1}, "isotopically_pure_conductivity_W_per_m_K": 2.1, "conductivity_in_100_nm_grains_W_per_m_K": 1.1, "conductivity_by_axis_within_one_100_nm_grain_W_per_m_K": {"a": 1.1, "b": 1.1, "c": 1.1}, "frequency_below_which_heat_is_carried_in_100_nm_grains_cm-1": {"50%": 29, "90%": 78}, "percent_of_heat_by_the_lowest_three_branches_in_100_nm_grains": 58, "lattice_thermal_diffusivity_mm2_per_s": 1.7, "isochoric_heat_capacity_MJ_per_m3_K": 1.23, "heat_carriers": {"median_free_path_nm": 94, "median_speed_km_per_s": 1.6, "median_lifetime_ps": 56, "percent_of_heat_capacity_that_carries_half_the_heat": 0.47}, "frequency_below_which_heat_is_carried_cm-1": {"50%": 18, "90%": 55}, "percent_of_heat_by_frequency_cm-1": {"0 to 10": 22, "10 to 20": 30, "20 to 30": 20, "30 to 40": 8, "40 to 50": 7, "50 to 60": 4, "60 to 70": 1, "70 to 80": 2, "over 80": 5}, "percent_of_heat_by_branch": {"1": 36, "2": 27, "3": 13, "4": 2, "5": 5, "6": 6, "7 to 24": 11}, "modes_that_carry_the_most_heat": [{"branch": 1, "at": "q = (1/11, 0, 0)", "equivalent_wavevectors": 4, "frequency_cm-1": 8, "speed_km_per_s": 1.8, "lifetime_ps": 380, "percent_of_heat": 5.7}, {"branch": 2, "at": "q = (1/11, 0, 0)", "equivalent_wavevectors": 4, "frequency_cm-1": 9, "speed_km_per_s": 1.8, "lifetime_ps": 320, "percent_of_heat": 4.6}, {"branch": 1, "at": "q = (1/11, 0, 1/5)", "equivalent_wavevectors": 8, "frequency_cm-1": 9, "speed_km_per_s": 1.2, "lifetime_ps": 300, "percent_of_heat": 4.0}, {"branch": 3, "at": "q = (0, 0, 1/5)", "equivalent_wavevectors": 2, "frequency_cm-1": 17, "speed_km_per_s": 3.1, "lifetime_ps": 120, "percent_of_heat": 3.3}, {"branch": 3, "at": "q = (1/11, 0, 0)", "equivalent_wavevectors": 4, "frequency_cm-1": 15, "speed_km_per_s": 3.2, "lifetime_ps": 67, "percent_of_heat": 3.2}, {"branch": 3, "at": "q = (1/11, 0, 1/5)", "equivalent_wavevectors": 8, "frequency_cm-1": 24, "speed_km_per_s": 3.2, "lifetime_ps": 32, "percent_of_heat": 2.9}, {"branch": 2, "at": "q = (1/11, 0, 1/5)", "equivalent_wavevectors": 8, "frequency_cm-1": 14, "speed_km_per_s": 1.9, "lifetime_ps": 93, "percent_of_heat": 2.9}, {"branch": 2, "at": "q = (0, 0, 1/5)", "equivalent_wavevectors": 2, "frequency_cm-1": 10, "speed_km_per_s": 1.8, "lifetime_ps": 290, "percent_of_heat": 2.5}], "heat_capacity_weighted_anharmonic_linewidth_percent_of_frequency": 2.7, "cubic_forces_at_classical_thermal_displacements_percent_of_harmonic": 23, "four_phonon_percent_of_heat_carrying_phonons_scattering": 28, "tunnelling_percent_of_conductivity": 4}, "structure": {"cell": {"a": 6.43, "c": 12.526}, "sites": [["Ag", "2a", 0, 0, 0], ["Cd", "4d", 0, 0.5, 0.25], ["Al", "2b", 0, 0, 0.5], ["Te", "8i", 0.2391, 0.2391, 0.3825]], "relaxed_in": "r²SCAN+rVV10", "starting_structure": "a calculated one, made by putting other elements into a structure from the Materials Project or the Crystallography Open Database and relaxing it with the learned potential PET-OMat"}, "ground_state": {"method": "r²SCAN+rVV10", "program": "dft", "energy_above_hull_meV_per_atom": 1, "magnetic_order": "none"}, "notes_on_the_results": {"notes": ["The conductivity would be 48% higher without four-phonon scattering, and 1% lower in the relaxation-time approximation.", "Our own correction for the longest sound waves, which phono3py's mesh samples poorly, gives 16% of the conductivity.", "Tunnelling isn't calculated again for the mean values without four-phonon scattering, with one isotope of each element and in grains, but is held at 0.09 W/(m K).", "By the fitted force constants, the lowest optical mode at Γ is 30 cm⁻¹, moving the atoms mostly perpendicular to c, with 41% of its kinetic energy on Te, 32% on Ag and 27% on Cd; and the lowest mode of the waves that double the cell, at q = (1/2, 1/2, 0), is 26 cm⁻¹, with 48% of its kinetic energy on Te, 30% on Cd and 23% on Ag. Under 40 cm⁻¹ the fit can be off by tens of cm⁻¹, and can hide a weak instability.", "A separate calculation of its harmonic spectrum, by frozen waves, found no imaginary mode at its own wavevectors."]}, "run_times": {"this_property": ["Drawing of randomly displaced supercells: 1 s on 4 vCPUs (AMD EPYC).", "r²SCAN+rVV10 single point, 128 runs: from 8 s (24 atoms, 12 k-points) to 32 s (40 atoms, 12 k-points) on 16 vCPUs, summing to 34 min.", "r²SCAN+rVV10 single point, 16 runs (24 atoms, 9 k-points): 23 to 27 s each on 4 vCPUs (AMD EPYC), summing to 6.6 min.", "r²SCAN DFPT permittivity and Born charges with their ground state (8 atoms, 5×5×5 k-mesh, further k-points of its own for the field's response): 2.3 min on 4 vCPUs (Intel Xeon 6975P-C).", "phono3py and FourPhonon, phonon Boltzmann transport with three-phonon scattering and randomly sampled four-phonon processes, after a fit of force constants to given forces (8 atoms, 1,210 three-phonon q-points): 2.9 min on 16 vCPUs (AMD EPYC).", "Together these used 10 vCPU-hours."]}}